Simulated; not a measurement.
{"formula": "Ta4AlC3", "space_group": "P6_3/mmc", "property": "the elastic constants, and the bulk, shear and Young's moduli", "method": {"name": "small strains, starting from the crystal as relaxed in r²SCAN+D4", "program": "our DFT code", "run_in": "r²SCAN+D4", "as_run": ["Our DFT code strained the relaxed crystal, in r²SCAN+D4."], "in_general": "The cell is strained slightly along each independent direction, its atoms are relaxed, and the elastic constants are read from the stresses, in the ground state's own method and magnetic order. The moduli are Hill's means for a dense polycrystal at 0 K. They say how a perfect crystal gives at first, and nothing of when it yields or breaks. Our DFT code, VASP or ABINIT gives the forces and stresses, and our own scripts fit the constants to them. Outside our DFT code they also relax the atoms, and they correct VASP's stress for its cutoff.", "caveats": ["Two forms have this group. This is β, with some Ta in trigonal prisms of C, and α is calculated apart."]}, "notes": ["Our DFT code strained the relaxed crystal, in r²SCAN+D4."], "values": {"bulk_modulus_in_GPa": 254, "shear_modulus_in_GPa": 160, "Young's_modulus_in_GPa": 398}, "structure": {"cell": {"a": 3.084, "c": 24.576}, "sites": [["Ta", "4f", "1/3", "2/3", 0.0547], ["Ta", "4f", "1/3", "2/3", 0.6594], ["Al", "2c", "1/3", "2/3", 0.25], ["C", "2a", 0, 0, 0], ["C", "4e", 0, 0, 0.1104]], "relaxed_in": "r²SCAN+D4", "starting_structure": "a calculated one from the Materials Project"}, "notes_on_the_results": {"notes": ["Elastic constants in GPa (atoms relaxed under strains of about 2%, x along a and y in the plane of a and b): C₁₁ = 492, C₁₂ = 138, C₁₃ = 145, C₃₃ = 450, C₄₄ = 147.", "A polycrystal, by Hill's mean: bulk modulus 254 GPa, shear modulus 160 GPa, Young's modulus 398 GPa, Poisson's ratio 0.24.", "A scan of these strained cells with the program dftd4 found no sharp step in D4."]}, "run_times": {"this_calculation": ["Our DFT code, r²SCAN+D4 relaxation in a fixed cell for the elastic constants, 5 runs (16 atoms, 1,452 k-points): from 16 s (3 steps) to 3.1 min (5 steps) on 16 vCPUs, summing to 7.2 min.", "dftd4, D4 dispersion coefficients under strain (16 atoms): 3 s on 4 vCPUs (AMD EPYC).", "Together these used 1.9 vCPU-hours."]}}